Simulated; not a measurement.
{"formula": "Bi2ZnTiO6", "space_group": "P4mm", "property": "Bader charges", "method": {"name": "r²SCAN+rVV10, with Bader's analysis of the density", "program": "our DFT code", "known_error": "In our tests on over 100 crystals, our DFT code's and VASP's mean charges of an element differed by 0.01 e in the median, and by about 0.3 e at most, in perchlorates, where our DFT code's match a calculation with all the electrons."}, "notes": ["Sites are numbered by element in the order of the structure's list, and are given only where an element's atoms differ by 0.05 e or more.", "A Bader charge is not an oxidation state: in a salt it's usually smaller, and in an alloy it also counts how the atoms share the space.", "Our own script averages the atoms' charges, and gives any maximum of the density on a bond between two like atoms of a non-metal or metalloid to those atoms.", "The values leave out spin–orbit coupling.", "The remaining notes are on the crystal's structure and ground state.", "The gap in r²SCAN+rVV10 is typically 20 to 30% too narrow, by our tests.", "With spin–orbit coupling a gap in r²SCAN+rVV10 is usually too narrow, so it needn't be nearer the real one than the gap without."], "values": {"mean_charges_e": {"Bi": 1.93, "Zn": 1.32, "Ti": 2.27, "O": -1.24}, "charges_of_unlike_sites_e": {"O1": -1.3, "O2": -1.12, "O3": -1.26, "O4": -1.26}, "mean_basin_volumes_Å3": {"Bi": 19.1, "Zn": 9.6, "Ti": 7.3, "O": 13.0}}, "structure": {"cell": {"a": 3.748, "c": 9.48}, "sites": [["Bi", "1a", 0, 0, 0], ["Bi", "1a", 0, 0, 0.468], ["Zn", "1b", 0.5, 0.5, 0.2083], ["Ti", "1b", 0.5, 0.5, 0.6852], ["O", "1b", 0.5, 0.5, 0.4124], ["O", "1b", 0.5, 0.5, 0.8644], ["O", "2c", 0.5, 0, 0.1252], ["O", "2c", 0.5, 0, 0.6244]], "relaxed_in": "r²SCAN+rVV10", "starting_structure": "a calculated one from the Materials Project"}, "ground_state": {"method": "r²SCAN+rVV10", "program": "our DFT code", "energy_above_hull_meV_per_atom": 69, "magnetic_order": "none"}, "notes_on_the_results": {"notes": ["The remaining notes are on the crystal's structure and ground state.", "Another structure of this formula, one from the Materials Project in space group Cm, lies 28 meV per atom below the crystal."]}, "run_times": {"this_property": ["Our DFT code, r²SCAN+rVV10 single point with Bader charges (10 atoms, 294 k-points): 32 s on 4 vCPUs (Intel Xeon)."]}}